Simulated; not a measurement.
{"formula": "ScAl3C3", "space_group": "P6_3/mmc", "property": "point defect", "of": {"defect": "Al on C's site", "site": ["C", "4f", "1/3", "2/3", 0.0869]}, "method": {"name": "DD-RSH-CAM supercell at one k-point, with the atoms held where r²SCAN left them after a search in PBEsol, and corrected for its size", "program": "VASP 6.6.1, with our DFT code for the band gap and the permittivities, and pydefect 0.10.1 for the correction", "known_error": "This sort of defect wasn't checked systematically, but donors' levels deeper than 0.1 eV were 0.4 eV from measured ones on average, and anion vacancies' 0.2 eV."}, "notes": ["The remaining notes are on the crystal's structure and ground state.", "In an intermetallic compound, boride, carbide or silicide of a transition metal, the gap in r²SCAN can be too wide as well as too narrow."], "caution": "Some of these results are doubtful; see the notes after them.", "structure": {"cell": {"a": 3.346, "c": 16.722}, "sites": [["Sc", "2a", 0, 0, 0], ["Al", "2c", "1/3", "2/3", 0.25], ["Al", "4f", "1/3", "2/3", 0.6295], ["C", "2d", "1/3", "2/3", 0.75], ["C", "4f", "1/3", "2/3", 0.0869]], "relaxed_in": "r²SCAN", "starting_structure": "a measured one from the Crystallography Open Database"}, "values": {"host_band_gap_eV": 0.77, "further_charges_may_be_stable": true}, "ground_state": {"method": "r²SCAN", "program": "our DFT code", "energy_above_hull_meV_per_atom": 0, "magnetic_order": "none"}, "notes_on_the_results": {"notes": ["Charges from +3 to −1 were calculated, in a supercell of 126 atoms whose images lie 10.0 Å apart. There, at one mean-value k-point, away from Γ, VASP relaxed 16 defect structures with PBEsol, and then, with r²SCAN, the best at each charge that the defect held. A relaxation stops, often at its first step in the second functional, once it is predicted to gain under 4 meV more in the first or 8 meV in the second, and that gain is counted. One that runs out of steps may have up to 50 meV left. The size correction (after Kumagai and Oba) uses a static permittivity of 22 to over 200 by axis. Of two sites it is on the one that is lowest at a charge of −1, by 3.96 eV in PBEsol. Its other charges were started only there, and on another site its levels may differ.", "VASP then ran DD-RSH-CAM on five of the defect's structures and on the perfect cell, with the atoms held. Those are the states that were stable in r²SCAN or might become so, and the hybrid hasn't tested any other charge. The valence-band top is the perfect cell's highest level, moved by r²SCAN's step from its k-point to the true top, and the gap of 0.8 eV is DD-RSH-CAM's by our DFT code. DD-RSH-CAM's share of exact exchange falls from 100% at short range to 10% at long range, which is the inverse of the crystal's electronic permittivity, and is half way between at 0.4 Å.", "As the Fermi level rises through the gap, the defect's charge goes from +3 to +1, then 0, then −1. (+3/+1) lies 0.37 eV above the valence-band top and 0.40 eV below the conduction-band bottom. It takes more than one electron at once, but there the charge +2 lies 0.02 eV higher, so near that a negative U isn't shown. (+1/0) lies 0.43 eV above the valence-band top and 0.34 eV below the conduction-band bottom. (0/−1) lies 0.71 eV above the valence-band top and 0.06 eV below the conduction-band bottom.", "Counting from the valence-band top, the study from r²SCAN's energies, in HSE06's gap of 0.7 eV, has (+3/+2) at 0.33 eV; (+2/+1) at 0.36 eV; (+1/0) at 0.42 eV; (0/−1) at 0.71 eV. That puts (+3/+2) 0.42 eV, (+2/+1) 0.39 eV, (+1/0) 0.33 eV and (0/−1) 0.03 eV below HSE06's conduction-band bottom.", "At a charge of −1, it has 4 Al at 2.38 to 2.57 Å and 3 Sc at 2.54 Å, where C had 4 Al at 2.06 to 2.73 Å and 3 Sc at 2.42 Å. At a charge of 0, with one unpaired electron and 52% of the atoms' spin on one Al, one Sc and two C, it has 4 Al at 2.40 to 2.59 Å and 3 Sc at 2.55 to 2.58 Å, where C had 4 Al at 2.06 to 2.73 Å and 3 Sc at 2.42 Å. At a charge of +1, it has 4 Al at 2.42 to 2.59 Å and 3 Sc at 2.60 Å, where C had 4 Al at 2.06 to 2.73 Å and 3 Sc at 2.42 Å. At a charge of +3, it has 4 Al at 2.43 to 2.55 Å, 2 C at 2.45 to 2.95 Å and 3 Sc at 2.88 to 3.15 Å, where C had 4 Al at 2.06 to 2.73 Å and 3 Sc at 2.42 Å, and lies 0.8 Å off the site, and one Al atom has moved 0.8 Å away from the defect's site.", "Not every starting structure settled in the search for a distortion that traps an electron at a charge of +1, so a lower state at a charge of 0 may have been missed.", "No charge more positive than +3 was calculated, though it may reach one, so a level may be missing. Only the nearest neighbours are listed, so longer bonds may be left out.", "The level (0/−1) lies so near the conduction-band bottom that the charge −1 may not be stable."]}, "run_times": {"this_property": ["Our DFT code, r²SCAN DFPT permittivity and Born charges with their ground state (14 atoms, 128 k-points, 363-point k-mesh for the density and further k-points of its own for the field's response): 24 s on 16 vCPUs (AMD EPYC).", "Our DFT code, RPA@r²SCAN dielectric matrix at one q-point with its ground state (14 atoms, 9 k-points, 676 empty bands, 150 eV screening cutoff): 9 s on 16 vCPUs (AMD EPYC).", "Our DFT code, DD-RSH-CAM single point (14 atoms, 128 k-points): 32 s on 16 vCPUs (AMD EPYC).", "Our DFT code, r²SCAN single point (14 atoms, 98 k-points): 6 s on 4 vCPUs (AMD EPYC).", "Our DFT code, HSE06 single point (14 atoms, 128 k-points): 22 s on 16 vCPUs (AMD EPYC).", "Our DFT code, r²SCAN single point with band energies (14 atoms, 162 k-points, bands at 4 k-points): 6 s on 4 vCPUs (AMD EPYC).", "Our DFT code, r²SCAN DFPT Γ-point phonons, permittivity and Born charges with their ground state (14 atoms, 128 k-points, 363-point k-mesh for the density and further k-points of its own for the field's response): 25 s on 16 vCPUs (AMD EPYC).", "Our DFT code, r²SCAN DFPT Γ-point phonons with their ground state (14 atoms, 507 k-points): 32 s on 16 vCPUs (AMD EPYC).", "pydefect, finite-size charge corrections, 22 runs: 3 to 7 s each on 4 vCPUs, summing to 1.9 min.", "Its runs, timed or not, include those on the perfect crystal, and the semilocal search for the defect's structures."]}}